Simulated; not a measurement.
{"material": "amorphous Zn₀.₈Sr₀.₂O₁ on GaN", "family": "amorphous insulators on GaN and silicon carbide", "design": {"channel": "GaN", "host": "Zn", "guest": "Sr", "share": 0.2, "nitrogen": 0}, "what": "band alignment of amorphous Zn₀.₈Sr₀.₂O₁ on GaN(0001)", "method": "The line-up is the mean of 10 stacks in r²SCAN, and the insulator's edges are the median of 6 vibrating cells in dielectric-dependent PBE0. All were quenched with the learned potential PET-MAD. The channel's edges are HSE06's, with spin–orbit coupling. The code is our DFT code, but for the channel's lattice and spin–orbit shift and the permittivity, which are VASP's. The interfaces are abrupt, with no interlayer. A stack has a gap if r²SCAN gives it over 0.3 eV at its one k-point. The others are averaged in, and the barriers are unsound if they are the majority. The optical permittivity is from r²SCAN in VASP.", "check_against_measurements": {"summary": "Barriers for holes were compared with 18 photoemission values from three groups, mostly of simple oxides on GaN. A change of insulator within one group's values was 0.63 eV off, against 1.03 eV for predicting no change, but among the metal oxides alone it was hardly better than predicting no change. Barriers for electrons failed the same check (1.6 eV off, no better than no change), and oxynitrides, the interface's own dipole and the other properties are unchecked.", "properties": {"barrier for holes": {"bar": "missed, with an error in a change of 0.63 eV, where 0.5 was allowed and predicting no change gives 1.03", "least_change_taken_as_resolved": "0.65 eV"}}, "failed": {"barrier for electrons": "an error in a change of 1.63 eV, against a bar of 0.50 and 1.60 for predicting no change"}}, "known_limit": "Against 12 measured cases on GaN and SiC, ten of this method's conduction edges were within about 0.8 eV, as often high as low. MgO's was about 3 eV too low, and that of an oxide of Al and Ti 1.5 eV too high. So a change in the barrier for electrons between insulators was no better than predicting none.", "caveats": ["By our own rule, a cell is partly crystallised if its cations' strongest Bragg peak is over half a perfect crystal's. Glassy ones have 0.15 to 0.4 of it, and some lie between.", "The hybrid's gaps of these glasses can miss those of real films by about 2 eV either way. Silica's is 9.9 eV against a measured 8.9 (Afanas'ev and Stesmans, 2000), and MgO's barriers on GaN are 2.3 eV for holes and 0.1 for electrons, against a measured 1.2 and 2.8 (Supardan and colleagues, 2019)."], "against_photoemission": "This very pair wasn't compared. In the check's ZnO on GaN, the barrier for holes is 0.71 eV below one group's measured value. This design may miss by another amount.", "percent_of_stacks_with_a_gap": 100.0, "channel_gap_ev": 3.154, "values": {"electron_barrier_ev": -0.21, "hole_barrier_ev": 0.557, "insulator_gap_ev": 3.5, "density_g_cm3": 5.082, "optical_permittivity": 3.884}, "standard_errors_of_sampling": {"electron_barrier_ev": 0.105, "hole_barrier_ev": 0.097, "insulator_gap_ev": 0.059, "density_g_cm3": 0.042, "optical_permittivity": 0.023}, "partly_crystallised_but_counted_with_the_rest": {"stacks": "0 of 10", "cells_of_the_glass": "0 of 6"}, "definitions": "The barrier for holes is the channel's valence edge less the insulator's, and that for electrons is the insulator's conduction edge less the channel's. By our own rule, the glass's valence edge passes over one filled level for every 20 anions, which in oxides usually puts it 0.2 to 0.7 eV under the highest, and with nitrogen can put it further. Its conduction edge passes over up to as many empty levels that are spread over fewer than ten atoms.", "run_times": ["r²SCAN and HSE06 on the channel's crystal in our DFT code (4 atoms): 11 s on 16 vCPUs (Intel Xeon).", "melt, quench and vibrations of the glass with PET-MAD, 6 runs (130 atoms): 2,488 to 2,893 s each on 4 vCPUs (AMD EPYC).", "r²SCAN relaxation of the glass in our DFT code, 6 runs (130 atoms): 944 to 1,927 s each on 16 vCPUs (Intel Xeon).", "levels of the glass in our DFT code, once with HSE06 and twice with dielectric-dependent PBE0, 6 runs (130 atoms): 876 to 1,721 s each on 16 vCPUs (Intel Xeon).", "melt and quench of the insulator on the channel with PET-MAD, 10 runs (317 atoms): 658 to 2,556 s each on 16 vCPUs (AMD EPYC, Intel Xeon).", "r²SCAN relaxation of the stack in our DFT code, 10 runs (407 atoms): 626 to 1,497 s each on 16 vCPUs (Intel Xeon)."]}